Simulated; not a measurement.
{"material": "amorphous Si₆₄B₃₆ oxynitride with 56% N", "family": "silicate glasses and oxynitrides", "design": {"base": "Si", "second": "B", "second_percent": 36, "third": null, "third_percent": 0, "fourth": null, "fourth_percent": 0, "nitrogen": 56}, "nominal_atomic_percent": {"B": 14.86, "N": 32.88, "O": 25.83, "Si": 26.43}, "method": "One cell of this glass, which learned potentials quenched from the melt and DFT then relaxed. One cell's values scatter about the glass's. Springs kept the hot anions from pairing. So fast a quench leaves more disorder than a real glass has, and the composition may really crystallise or unmix. VASP then calculated the cells in r²SCAN+rVV10 at one k-point, without spin. A cell counts as relaxed if no force is over 0.15 eV/Å. A learned potential proposes how the ions follow a strain or a field, and directions in which it slides are pinned. That can leave one cell's modulus a fifth too high. The moduli are Voigt's averages, an upper bound. Neighbours are counted within 1.32 times the cation's usual distance to its three nearest anions, and their means are over the cations. The mean bond length averages each kind of bond's median. The formation energy is from the elements' crystals and molecules, whose runs had their own cutoff and k-meshes, with no correction. The electrons' responses are plain r²SCAN's. The spectrum is of independent electrons on a finer mesh, with the empty bands raised by HSE06's shift. Tauc's line is fitted where α is 30,000 to 200,000 per cm, and no gap is given where it ends well below the cells' lowest transitions. The index is at 633 nm, from ε∞ in a finite field, with that spectrum's dispersion.", "check_against_measurements": {"summary": "Against measurements on dense films and bulk glasses of oxides and oxynitrides, this method's mean error, and its root-mean-square error in a change, were: density 1% low and 5% (45 cases); Young's modulus 18% low and 21% (29 cases); index 1% high and 3% (34 cases); dielectric constant κ 3% low and 37% (76 cases); Tauc gap 13% low and 23% (31 cases, and 1 with no value). Over amorphous materials of all sorts, they were 1% high and 2% for 50 bond lengths, and 1% high and 13% for 53 coordination numbers. No formation energy or thermal conductivity was compared.", "properties": {"density": {"bar": "met", "least_change_taken_as_resolved": "12%"}, "Young's modulus": {"bar": "missed, with an error in a change of 21% (23% among films), against a bar of 11% and 64% for predicting no change", "least_change_taken_as_resolved": "26%"}, "refractive index": {"bar": "missed, with an error in a change of 4.1% among films, against a bar of 3.5% and 19% for predicting no change", "least_change_taken_as_resolved": "7%"}, "dielectric constant κ": {"bar": "missed, with an error in a change of 37% (45% among films), against a bar of 15% and 90% for predicting no change", "least_change_taken_as_resolved": "57%"}, "Tauc gap": {"bar": "missed, with an error in a change of 23%, against a bar of 9% and 39% for predicting no change", "least_change_taken_as_resolved": "26%"}, "mean bond length": {"bar": "missed, with an error in a change of 2.7% among films, against a bar of 2% and 22% for predicting no change", "least_change_taken_as_resolved": "4%"}, "mean coordination number": {"bar": "missed, with an error in a change of 13% (15% among films), against a bar of 10% and 69% for predicting no change", "least_change_taken_as_resolved": "17%"}}}, "caution": "Some of these results are doubtful; see the notes after them.", "atoms_in_the_cell": {"B": 15, "N": 33, "O": 25, "Si": 26}, "density_g_per_cm3": 2.526, "youngs_modulus_gpa": 140.626, "mean_coordination": 3.561, "mean_bond_length_angstrom": 1.618, "formation_energy_ev_per_atom": -1.684, "bulk_modulus_gpa": 94.592, "shear_modulus_gpa": 56.15, "failures": [], "structure_from_the_learned_potential": {"cubic_cell_side_angstrom": 10.49, "positions_angstrom": {"B": [[8.651, 3.364, 10.443], [4.63, 8.435, 0.664], [3.217, 2.344, 7.639], [6.858, 7.237, 0.704], [1.501, 8.357, 6.15], [2.215, 7.908, 8.446], [8.977, 9.244, 3.701], [8.085, 1.192, 0.114], [8.852, 5.742, 0.316], [4.165, 5.764, 6.313], [10.142, 10.031, 7.981], [1.659, 1.632, 10.37], [7.357, 6.012, 3.941], [7.894, 2.831, 6.464], [3.116, 3.936, 6.738]], "N": [[5.414, 7.288, 1.068], [8.161, 4.051, 5.797], [7.073, 6.577, 5.315], [3.618, 2.677, 6.279], [3.784, 7.496, 3.408], [9.799, 6.819, 0.328], [8.308, 8.933, 4.983], [8.914, 9.584, 7.529], [6.624, 0.638, 3.951], [7.653, 0.361, 9.53], [9.484, 8.144, 2.855], [9.431, 6.706, 6.693], [8.763, 5.621, 3.535], [7.656, 8.449, 0.644], [1.641, 9.537, 2.948], [2.734, 3.676, 8.097], [2.57, 9.028, 5.468], [7.341, 0.769, 1.284], [3.69, 0.761, 4.261], [1.225, 6.997, 1.929], [7.426, 5.926, 0.523], [10.284, 3.381, 4.031], [1.17, 2.758, 10.045], [0.865, 10.33, 8.216], [7.656, 2.982, 3.105], [5.268, 9.445, 10.289], [3.274, 8.991, 8.455], [7.697, 1.687, 7.019], [2.209, 3.275, 3.996], [9.221, 0.087, 3.178], [1.609, 7.346, 7.221], [5.334, 9.089, 5.158], [6.156, 5.461, 3.26]], "O": [[5.312, 5.074, 9.597], [0.275, 8.756, 5.704], [4.268, 7.058, 6.109], [10.246, 9.642, 0.828], [0.854, 5.979, 4.139], [9.103, 2.111, 0.137], [2.206, 0.435, 10.422], [6.545, 7.894, 3.241], [1.096, 0.948, 4.73], [1.928, 5.218, 0.028], [3.337, 8.562, 1.056], [5.52, 7.453, 8.444], [3.318, 1.145, 8.215], [4.955, 3.121, 3.902], [0.77, 1.433, 2.191], [5.576, 3.782, 1.379], [3.106, 5.042, 5.89], [7.384, 5.621, 7.949], [6.058, 9.915, 7.713], [1.665, 7.598, 9.652], [7.355, 3.481, 10.008], [0.464, 5.181, 8.573], [0.717, 4.685, 6.214], [9.387, 4.473, 0.24], [5.059, 5.133, 7.094]], "Si": [[1.065, 6.572, 0.284], [8.021, 5.71, 6.451], [3.634, 2.498, 4.589], [1.045, 4.434, 4.643], [9.307, 8.307, 1.091], [6.801, 8.214, 4.824], [5.241, 0.108, 4.425], [2.403, 10.433, 8.819], [10.264, 6.625, 3.096], [9.281, 8.415, 6.276], [2.457, 8.102, 2.361], [5.309, 6.895, 2.735], [0.227, 10.357, 2.252], [3.927, 8.14, 5.009], [8.718, 3.941, 4.053], [7.756, 1.155, 2.908], [0.906, 2.181, 3.64], [1.585, 4.168, 9.3], [6.85, 9.933, 0.265], [6.367, 4.563, 0.201], [6.072, 3.762, 2.933], [2.209, 10.309, 4.377], [5.827, 5.884, 8.307], [7.52, 0.23, 7.856], [5.021, 9.002, 8.633], [0.451, 5.999, 7.176]]}}, "structure_relaxed_by_dft": {"cubic_cell_side_angstrom": 10.487, "positions_angstrom": {"B": [[8.679, 3.372, 10.434], [4.625, 8.444, 0.668], [3.227, 2.331, 7.638], [6.859, 7.246, 0.72], [1.511, 8.338, 6.143], [2.218, 7.892, 8.442], [8.97, 9.266, 3.702], [8.088, 1.21, 0.079], [8.849, 5.75, 0.334], [4.157, 5.765, 6.309], [10.142, 10.038, 7.995], [1.674, 1.647, 10.393], [7.279, 6.172, 3.871], [7.892, 2.828, 6.442], [3.11, 3.937, 6.734]], "N": [[5.423, 7.318, 1.106], [8.155, 4.059, 5.792], [7.036, 6.569, 5.382], [3.632, 2.678, 6.281], [3.785, 7.495, 3.395], [9.79, 6.832, 0.324], [8.309, 8.936, 4.988], [8.922, 9.582, 7.524], [6.616, 0.591, 3.872], [7.636, 0.379, 9.497], [9.489, 8.183, 2.85], [9.42, 6.699, 6.705], [8.728, 5.676, 3.534], [7.655, 8.462, 0.649], [1.635, 9.538, 2.947], [2.731, 3.664, 8.091], [2.576, 9.03, 5.469], [7.353, 0.794, 1.256], [3.678, 0.752, 4.267], [1.212, 7.005, 1.925], [7.419, 5.929, 0.545], [10.272, 3.423, 4.003], [1.167, 2.762, 10.052], [0.88, 10.326, 8.209], [7.652, 2.983, 3.117], [5.271, 9.446, 10.283], [3.276, 8.975, 8.462], [7.671, 1.666, 6.964], [2.202, 3.277, 4.014], [9.221, 0.115, 3.175], [1.616, 7.333, 7.214], [5.341, 9.065, 5.081], [6.096, 5.412, 3.291]], "O": [[5.302, 5.067, 9.623], [0.285, 8.723, 5.679], [4.264, 7.063, 6.11], [10.243, 9.663, 0.816], [0.846, 5.998, 4.136], [9.125, 2.112, 0.11], [2.228, 0.449, 10.434], [6.7, 7.633, 3.308], [1.08, 0.96, 4.733], [1.951, 5.227, 0.03], [3.325, 8.562, 1.045], [5.514, 7.432, 8.468], [3.336, 1.127, 8.212], [4.942, 3.065, 3.879], [0.777, 1.446, 2.194], [5.593, 3.744, 1.375], [3.094, 5.046, 5.88], [7.374, 5.591, 7.976], [6.071, 9.867, 7.687], [1.646, 7.597, 9.641], [7.379, 3.493, 9.989], [0.469, 5.169, 8.581], [0.705, 4.681, 6.213], [9.398, 4.482, 0.268], [5.03, 5.13, 7.115]], "Si": [[1.06, 6.572, 0.281], [8.005, 5.699, 6.47], [3.625, 2.487, 4.598], [1.047, 4.454, 4.641], [9.311, 8.325, 1.087], [6.813, 8.191, 4.891], [5.238, 0.106, 4.392], [2.413, 10.425, 8.833], [10.225, 6.635, 3.101], [9.292, 8.407, 6.276], [2.443, 8.103, 2.35], [5.272, 6.82, 2.733], [0.228, 10.364, 2.249], [3.922, 8.132, 4.999], [8.698, 3.99, 4.046], [7.768, 1.17, 2.883], [0.888, 2.204, 3.643], [1.599, 4.161, 9.308], [6.857, 9.946, 0.248], [6.378, 4.55, 0.211], [6.063, 3.736, 2.942], [2.192, 10.309, 4.382], [5.818, 5.865, 8.323], [7.523, 0.218, 7.825], [5.017, 8.988, 8.627], [0.445, 5.993, 7.182]]}}, "notes_on_the_results": {"known_limit": "Over the 6 cells of amorphous Si₆₄B₃₆ oxynitride with 56% N, 14 of the 89 B atoms have only two neighbours. The learned potential's fast quench often leaves such atoms, so boron's coordination here, and the properties that depend on it, needn't be a real glass's."}, "run_times": ["melt and quench on the learned potential PET-MAD-S 1.6 (with VASP's single points, to correct its pressure), 6 runs (97 to 104 atoms): 4,883 to 8,718 s each on 4 vCPUs (AMD EPYC).", "r²SCAN+rVV10 relaxation in VASP, 6 runs (97 to 104 atoms): 247 to 741 s each on 16 vCPUs (AMD EPYC, Intel Xeon).", "r²SCAN response to a field in VASP, 4 runs (97 to 104 atoms): 384 to 1,427 s each on 16 vCPUs (AMD EPYC, Intel Xeon).", "r²SCAN response to a field in VASP (again, by damped steps, as the Born charges had missed their sum rule) (97 atoms): 2,060 s on 16 vCPUs (AMD EPYC).", "r²SCAN+rVV10 force constants in VASP, 4 runs (97 to 104 atoms): 430 to 726 s each on 16 vCPUs (AMD EPYC, Intel Xeon).", "r²SCAN+rVV10 elastic constants in VASP, 6 runs (97 to 104 atoms): 655 to 1,036 s each on 16 vCPUs (AMD EPYC, Intel Xeon).", "HSE06 levels in VASP, 4 runs (97 to 104 atoms): 109 to 193 s each on 16 vCPUs (AMD EPYC).", "r²SCAN optical spectrum in VASP, 4 runs (97 to 104 atoms): 377 to 784 s each on 16 vCPUs (AMD EPYC, Intel Xeon)."]}